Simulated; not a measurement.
{"formula": "Li4CuAuSb2", "space_group": "P-4m2", "property": "relaxed structure and formation energy", "method": {"name": "r²SCAN", "program": "dft", "known_error": "On compounds other than oxides and halides in our tests, it missed measured formation enthalpies by 0.06 eV per atom and volumes by 1.6% on average. Its competing phases and elements may have used any of our builds. Put on one zero, their energies agreed within 0.13 meV per atom in nine of ten, but about one magnetic run in fifty ended in another state."}, "notes": ["A learned potential took the relaxation's first steps, and DFT finished it. No distortion of lower symmetry was looked for, except any that an order of spins or orbitals brings, so the crystal may be unstable against one.", "The values with spin–orbit coupling rest on a further run, with no atom moved. All the others leave it out.", "The hull is built from a list of measured and predicted phases of these elements, in the same method. Most of those were relaxed by a learned potential and then loosely by DFT, which in a few left the potential's cell as it was.", "In our tests the cohesive energies of 22 transition metals missed by 0.4 eV per atom on average, and a compound carries its elements' errors in proportion.", "A label such as Li1 counts that element's sites, in the structure's order.", "The formation energy is relative to bcc Li, fcc Cu, fcc Au and rhombohedral Sb.", "Our list of phases has no other structure of this formula, so none was compared."], "caution": "Some of these results are doubtful; see the notes after them.", "values": {"formation_energy_eV_per_atom": -0.528, "energy_above_hull_meV_per_atom": 32, "cohesive_energy_eV_per_atom": 2.87, "band_gap_eV": 0.0, "states_at_fermi_level_per_eV_per_atom": 0.004, "unenhanced_sommerfeld_coefficient_mJ_per_K2_per_mol_of_atoms": 0.01, "density_g_per_cm3": 6.65, "volume_Å3_per_atom": 16.59, "magnetic_order": "none", "formation_energy_with_spin_orbit_eV_per_atom": -0.529, "band_gap_with_spin_orbit_eV": 0.0, "states_at_fermi_level_with_spin_orbit_per_eV_per_atom": 0.006, "dimensions_of_bonding": 3, "is_polar": false, "nearest_neighbours_Å": {"Cu–Sb": 2.72, "Li–Sb": 2.72, "Li–Au": 2.78, "Li–Li": 2.78}, "neighbours": {"Li1": "4 Sb at 2.72 Å, 4 Li at 2.78 Å, 2 Au at 3.21 Å and 4 Cu at 3.22 Å", "Li2": "4 Li at 2.78 Å, 4 Sb at 2.84 Å, 2 Cu at 3.21 Å and 4 Au at 3.22 Å", "Li3": "4 Li at 2.78 Å, 2 Au at 2.78 Å, 2 Cu at 2.78 Å and 6 Sb (1 at 3.11, 4 at 3.22 and 1 at 3.31 Å)", "Cu": "4 Sb at 2.72 Å and 10 Li (4 at 2.78, 2 at 3.21 and 4 at 3.22 Å)", "Au": "10 Li (4 at 2.78, 2 at 3.21 and 4 at 3.22 Å) and 4 Sb at 2.84 Å", "Sb": "10 Li at 2.72 to 3.31 Å, 2 Cu at 2.72 Å and 2 Au at 2.84 Å"}, "lowest_mixture_of_other_formulas": [{"formula": "Li3Sb", "space_group": "P6_3/mmc", "share_of_atoms": 0.5, "formation_energy_eV_per_atom": -0.742, "structure_is_from": "the Materials Project"}, {"formula": "LiAuSb", "space_group": "F-43m", "share_of_atoms": 0.375, "formation_energy_eV_per_atom": -0.502, "structure_is_from": "Alexandria"}, {"formula": "Cu", "share_of_atoms": 0.125}], "energy_above_that_mixture_meV_per_atom": 32}, "structure": {"cell": {"a": 4.547, "c": 6.419}, "sites": [["Li", "1a", 0, 0, 0], ["Li", "1c", 0.5, 0.5, 0.5], ["Li", "2g", 0, 0.5, 0.2505], ["Cu", "1b", 0.5, 0.5, 0], ["Au", "1d", 0, 0, 0.5], ["Sb", "2g", 0, 0.5, 0.7663]], "relaxed_in": "r²SCAN", "before_relaxation": {"source": "a calculated one from the Open Quantum Materials Database", "space_group": "P-4m2", "cell": {"a": 4.552, "c": 6.415}, "sites": [["Li", "1a", 0, 0, 0], ["Li", "1c", 0.5, 0.5, 0.5], ["Li", "2g", 0, 0.5, 0.2529], ["Cu", "1b", 0.5, 0.5, 0], ["Au", "1d", 0, 0, 0.5], ["Sb", "2g", 0, 0.5, 0.7669]]}}, "notes_on_the_results": {"notes": ["The states at the Fermi level are averaged over about 0.1 eV. The mesh of k-points doesn't resolve so few, so they and the Sommerfeld coefficient are only rough.", "No moments survive from a start with parallel spins.", "Any gap is under 0.05 eV, as the valence and conduction bands touch or nearly do. They are at most 0.01 eV apart.", "With spin–orbit coupling it has no gap, as the valence and conduction bands overlap by at least 0.12 eV.", "Its bands, in r²SCAN, touch or overlap only slightly, and that functional can close a real gap."]}, "run_times": {"relaxation_and_ground_state": ["The learned potential PET-MAD, first guess at the structure, which DFT may not use (8 atoms): 14 s on 4 vCPUs (AMD EPYC).", "r²SCAN single point, 4 runs (8 atoms): from 13 s (256 k-points, light settings) to 24 s (640 k-points) on 4 vCPUs (Intel Xeon), summing to 74 s.", "r²SCAN relaxation (8 atoms, 256 k-points, 5 steps): 29 s on 4 vCPUs (Intel Xeon).", "r²SCAN single point with band energies, 2 runs (8 atoms, 245 k-points): 12 s (bands at 7 k-points) and 23 s (bands at 109 k-points) on 4 vCPUs (Intel Xeon).", "r²SCAN single point with band energies (8 atoms, 245 k-points, bands at 500 k-points): 16 s on 16 vCPUs (Intel Xeon).", "r²SCAN single point with density of states (8 atoms, 245 k-points, 1,960-point k-mesh for the density of states): 37 s on 4 vCPUs (Intel Xeon).", "r²SCAN+SOC single point with density of states (8 atoms, 245 k-points, 1,960-point k-mesh for the density of states): 27 s on 16 vCPUs (AMD EPYC).", "r²SCAN+SOC single point with band energies (8 atoms, 245 k-points, bands at 10 k-points): 11 s on 16 vCPUs (Intel Xeon).", "Together these used 27 vCPU-minutes."]}}